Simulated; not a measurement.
{"formula": "ErSi2", "space_group": "P6/mmm", "property": "electric field gradients and quadrupole couplings", "method": {"name": "r²SCAN", "program": "our DFT code", "known_error": "In our tests on 74 crystals, 83 quadrupole couplings of various elements lay typically 10% from the measured ones, and within 25% four times in five, though small ones can be far off."}, "notes": ["The gradients are for atoms at rest. Vzz is the tensor's principal value of largest size.", "In our tests on five metals of lanthanides with 4f in the core, each relaxed in both codes, our DFT code's and VASP's gradients at atoms other than the lanthanide and Pt differed by up to a quarter, and small ones and their asymmetries by more.", "The remaining notes are on the crystal's structure and ground state.", "A real form can lie above another if it is made at high pressure or temperature. DFT can also misrank two forms, as r²SCAN puts rutile above anatase, and hcp Co above bcc.", "Er is calculated as trivalent, with its 4f electrons held in the core, so their moment and levels are left out. Its PAW file is pslibrary's, regenerated with an added f projector that was set by agreement with VASP."], "structure": {"cell": {"a": 4.053, "c": 3.898}, "sites": [["Er", "1a", 0, 0, 0], ["Si", "2d", "1/3", "2/3", 0.5]], "relaxed_in": "r²SCAN", "starting_structure": "a calculated one from the Materials Project"}, "values": {"sites": {"Er": {"Vzz_1e21_V_per_m2": null}, "Si": {"Vzz_1e21_V_per_m2": -1.78, "asymmetry": 0.0, "Vzz_axis": "along c"}}}, "ground_state": {"method": "r²SCAN", "program": "our DFT code", "energy_above_hull_meV_per_atom": 110, "magnetic_order_without_4f_moments": "none"}, "notes_on_the_results": {"notes": ["In 10²¹ V/m², Vzz comes out as −5.88 (asymmetry 0.00) at Er. That isn't given as a value, since the 4f electrons are frozen as a round shell, which leaves out their own gradient.", "By Löwdin's projections, Si's p orbital along the axis of Vzz holds 1.11 electrons, and the two across it 0.91 each on average. These counts move charge from anions to cations, so they compare only between sites with like neighbours, and to about 0.03 electron. In our tests an imbalance of under 0.2 electron followed the gradient poorly.", "The remaining notes are on the crystal's structure and ground state.", "Another structure of this formula, one from the Materials Project in space group I4_1/amd, lies 14 meV per atom below the crystal."]}, "run_times": {"this_property": ["Our DFT code, r²SCAN single point with electric field gradients (3 atoms, 22,736 k-points): 13 s on 16 vCPUs (Intel Xeon).", "Our DFT code, r²SCAN single point with electric field gradients (3 atoms, 8,400 k-points): 12 s on 4 vCPUs (Intel Xeon).", "Our DFT code, r²SCAN single point (3 atoms, 4,352 k-points): 8 s on 4 vCPUs (AMD EPYC).", "Together these used 4.8 vCPU-minutes."]}}